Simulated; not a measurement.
{"formula": "La2PtAgZn", "space_group": "P2_1/m", "property": "plasma frequency and Fermi velocity", "method": {"name": "r²SCAN", "program": "The DFT code and BoltzTraP2 26.3.1", "known_error": "In our tests on 28 metals, its plasma frequencies missed the measured ones by 13% in the median and were mostly too high, most of all in the magnets Fe and FeSn, at 1.7 and 2.6 times the measured."}, "notes": ["BoltzTraP2 interpolated the bands from 4774 irreducible k-points. The sums over the Fermi surface are at 300 K, without spin–orbit coupling. The plasma frequency is Drude's, unscreened. All electrons are taken to have one mean free path λ, which isn't calculated. Correlations that make electrons heavier are left out."], "structure": {"cell": {"a": 7.594, "b": 4.6, "c": 7.643, "beta": 111.01}, "sites": [["La", "2e", 0.0436, 0.25, 0.2099], ["La", "2e", 0.6472, 0.25, 0.3672], ["Pt", "2e", 0.092, 0.25, 0.6175], ["Ag", "2e", 0.6531, 0.25, 0.8449], ["Zn", "2e", 0.3322, 0.25, 0.9533]], "relaxed_in": "r²SCAN", "starting_structure": "a calculated one from the Alexandria database"}, "values": {"plasma_frequency_eV": 2.68, "rms_fermi_velocity_1e5_m_per_s": 3.09, "resistivity_times_mean_free_path_1e-16_ohm_m2": 22.8, "lowest_plasma_frequency_eV": 2.07, "highest_plasma_frequency_eV": 3.28, "resistivity_times_mean_free_path_along_best_axis_1e-16_ohm_m2": 16.2, "resistivity_times_mean_free_path_along_worst_axis_1e-16_ohm_m2": 34.0}, "ground_state": {"method": "r²SCAN", "program": "dft", "energy_above_hull_meV_per_atom": 60, "magnetic_order": "none"}, "notes_on_the_results": {"notes": ["The plasma frequency is 3.28 eV along b, 2.55 at 3° from [10−1] and 2.07 at 2° from [101], with a root mean square of 2.68. On their own k-mesh, these sums have 0.72 states per eV and atom at the Fermi level.", "The resistivity times λ is 16.2 × 10⁻¹⁶ Ω m² along b, 24.9 at 5° from [10−1] and 34.0 at 5° from [101], with a harmonic mean of 22.8."]}, "run_times": {"this_property": ["r²SCAN single point with band energies, 13 runs (10 atoms, 200 k-points): from 14 s (bands at 91 k-points) to 60 s (bands at 1,193 k-points) on 16 vCPUs, summing to 7.2 min.", "BoltzTraP2, band interpolation and Boltzmann transport, 4 runs (10 atoms, 7 bands): from 3 s (91 irreducible k-points) to 13 s (1,665 irreducible k-points) on 4 vCPUs (AMD EPYC), summing to 23 s.", "BoltzTraP2, band interpolation and Boltzmann transport (10 atoms, 7 bands, 4,774 irreducible k-points): 50 s on 32 vCPUs (Intel Xeon).", "Together these used 2.4 vCPU-hours."]}}